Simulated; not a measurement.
{"formula": "ScPd2Sb", "space_group": "Fm-3m", "property": "Mössbauer parameters", "of": {"nucleus": "121Sb"}, "method": {"name": "r²SCAN", "program": "dft", "known_error": "In our tests its isomer shifts missed 16 measured ones by 0.5 mm/s on average, and its quadrupole couplings missed 83 measured ones of various elements, three of them Sb's, by 10% in the median."}, "notes": ["The parameters are for atoms at rest. Velocities are for the γ ray of 37.13 keV.", "The isomer shift is against InSb, from the density at the nucleus by a straight line that is fitted to the measured shifts of 16 sites. In our tests that line put InSb itself at +0.47 mm/s, and not at zero. How well it ranks similar crystals hasn't been tested.", "The values leave out spin–orbit coupling."], "values": {"sites": {"Sb": {"isomer_shift_mm_per_s": 2.09, "quadrupole_coupling_mm_per_s": 0}}}, "structure": {"cell": {"a": 6.567}, "sites": [["Sc", "4a", 0, 0, 0], ["Pd", "8c", 0.25, 0.25, 0.25], ["Sb", "4b", 0.5, 0.5, 0.5]], "relaxed_in": "r²SCAN", "starting_structure": "a calculated one from the Alexandria database"}, "ground_state": {"method": "r²SCAN", "program": "dft", "energy_above_hull_meV_per_atom": 105, "magnetic_order": "none"}, "notes_on_the_results": {"notes": ["By Löwdin's projections, Sb's valence shell holds 1.55 s and 3.77 p electrons. These counts move charge from anions to cations, so they compare only between sites with like neighbours, and to about 0.03 electron. In a few test crystals an s electron was worth about −19 mm/s of shift, and a p electron +1."]}, "run_times": {"this_property": ["r²SCAN single point with electric field gradients, 2 runs (4 atoms): 18 s (18×18×18 k-mesh) and 27 s (24×24×24 k-mesh) on 4 vCPUs (Intel Xeon).", "r²SCAN single point (4 atoms, 14×14×14 k-mesh): 18 s on 4 vCPUs (Intel Xeon).", "Together these used 4.2 vCPU-minutes."]}}